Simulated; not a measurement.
{"material": "Au₃Zn with Ni on 10 of 24 Au sites and In on 3 of 8 Zn sites", "family": "alloyed compounds of solder joints and wire bonds", "design": {"compound": "Au3Zn", "pad_additive": "Ni", "pad_percent": 40, "solder_additive": "In", "solder_percent": 40}, "formula": "Au14Ni10Zn5In3", "started_from": "a measured structure of the plain compound (Iwasaki, Journal of the Physical Society of Japan, 1962; Crystallography Open Database 1510519)", "space_group_of_that_start": "I4_1/acd", "method": "r²SCAN, at 0 K, with the cell and atoms relaxed and without spin–orbit coupling", "check_against_measurements": {"summary": "For plain compounds the change of volume passed its check against diffraction, where differences between two missed by 1.6 percentage points (root mean square, 106 crystals), or 2.1 for those of Fe and Co (19). So did an additive's effect on it in alloys without Fe or Co, missing by 0.8 in 10 series. The heat was compared with calorimetry on 52 crystals, and on 11 additions, whose effects it missed by 3.7 kJ for each mole of atoms, against a bar of 2.5, and the energy above rivals is unchecked.", "properties": {"change of volume": {"bar": "missed, with an error in an additive's effect of 1.01 percentage points in alloys with Fe or Co, the only ones that missed, against a bar of 1 and 1.7 for predicting no change", "least_change_taken_as_resolved": "2.2 percentage points"}, "heat of reaction": {"bar": "missed, with an error in a change of 11 kJ for each mole of atoms, against a bar of 8 and 27 for predicting no change", "least_change_taken_as_resolved": "11.1 kJ/mol of atoms"}}}, "warnings": "The compound is in the lowest of the ordered structures that were tried, which isn't always the one that is known, and it may form only when hot or under pressure. Most measured compounds of Cu, Ni, Fe and Co give out more heat than is calculated, so a positive heat needn't mean that one doesn't form. The rivals are the elements and a list of binary compounds, calculated in the same way, with no solid solutions or ternary compounds. Phonons aren't tested.", "volume_change_on_forming_from_the_solid_elements_percent": -4.66, "heat_of_formation_kJ_per_mole_of_atoms": -9.69, "energy_above_its_rivals_kJ_per_mole_of_atoms": 3.74, "rivals_lowest_mixture_by_shares_of_the_atoms": {"Ni": 0.255, "Au3In2": 0.234, "Au3Zn": 0.396, "NiZn": 0.115}, "largest_move_of_an_atom_on_relaxing_angstrom": 0.47, "largest_strain_of_the_cells_shape_percent": 3.8, "passes_the_test_of_stability": true, "test_of_stability": "On relaxing, no atom moves by over 0.6 Å and the cell's shape strains by at most 12%. The crystal also lies at most 5 kJ for each mole of atoms above its rivals, or, if the compound without additives already lies above its own rivals, at most 5 kJ more than that.", "volume_cubic_angstrom_per_atom": 14.946, "density_g_per_cm3": 13.943, "structure_before_relaxing": {"cell_angstrom": [[3.8437, -16.251, 0.0], [3.8437, 16.251, 0.0], [-3.8437, 0.0, 3.8437]], "symbols": ["Au", "Au", "Au", "Ni", "Au", "Au", "Ni", "Au", "Ni", "Ni", "Ni", "Ni", "Ni", "Ni", "Ni", "Ni", "Au", "Au", "Au", "Au", "Au", "Au", "Au", "Au", "In", "In", "Zn", "Zn", "In", "Zn", "Zn", "Zn"], "fractional_positions": [[0.558, 0.442, 0.0], [0.192, 0.808, 0.5], [0.308, 0.692, 0.5], [0.442, 0.558, 0.0], [0.692, 0.308, 0.5], [0.058, 0.942, 0.0], [0.942, 0.058, 0.0], [0.808, 0.192, 0.5], [0.375, 0.125, 0.5], [0.375, 0.125, 0.0], [0.125, 0.375, 0.5], [0.625, 0.875, 0.0], [0.875, 0.625, 0.5], [0.875, 0.625, -0.0], [0.625, 0.875, 0.5], [0.125, 0.375, -0.0], [0.56, 0.06, 0.0], [0.19, 0.19, 0.5], [0.69, 0.69, 0.88], [0.06, 0.56, 0.62], [0.94, 0.44, -0.0], [0.81, 0.81, 0.5], [0.31, 0.31, 0.12], [0.44, 0.94, 0.38], [0.818, 0.182, 0.0], [0.932, 0.068, 0.5], [0.568, 0.432, 0.5], [0.182, 0.818, 0.0], [0.432, 0.568, 0.5], [0.318, 0.682, 0.0], [0.682, 0.318, 0.0], [0.068, 0.932, 0.5]]}, "structure_after_relaxing": {"cell_angstrom": [[3.9175, -15.6085, -0.0007], [3.9175, 15.6085, -0.0007], [-3.9182, -0.0, 3.9116]], "symbols": ["Au", "Au", "Au", "Ni", "Au", "Au", "Ni", "Au", "Ni", "Ni", "Ni", "Ni", "Ni", "Ni", "Ni", "Ni", "Au", "Au", "Au", "Au", "Au", "Au", "Au", "Au", "In", "In", "Zn", "Zn", "In", "Zn", "Zn", "Zn"], "fractional_positions": [[0.56753, 0.43247, 0.0], [0.18109, 0.81891, 0.5], [0.31703, 0.68297, 0.5], [0.43553, 0.56447, 0.0], [0.68106, 0.31894, 0.5], [0.06795, 0.93205, 0.0], [0.92912, 0.07088, -0.0], [0.81703, 0.18297, 0.5], [0.37439, 0.12659, 0.50108], [0.37474, 0.12702, -0.00014], [0.14773, 0.39266, 0.54037], [0.60805, 0.85288, 1e-05], [0.87341, 0.62561, 0.49892], [0.87298, 0.62526, 0.00014], [0.60734, 0.85227, 0.45963], [0.14712, 0.39195, -1e-05], [0.56497, 0.06893, 0.0002], [0.24824, 0.24957, 0.49817], [0.74992, 0.75092, 0.99962], [0.06576, 0.56919, 0.63491], [0.93107, 0.43503, -0.0002], [0.75043, 0.75176, 0.50183], [0.24908, 0.25008, 0.00038], [0.43081, 0.93424, 0.36509], [0.82984, 0.17016, 0.0], [0.9314, 0.0686, 0.5], [0.57307, 0.42693, 0.5], [0.17325, 0.82675, 0.0], [0.4314, 0.5686, 0.5], [0.32198, 0.67802, 0.0], [0.67369, 0.32631, 0.0], [0.07303, 0.92697, 0.5]]}, "additives_sites": "One ordered arrangement, the lowest that the learned potential PET-MAD found on relaxing candidates. It also gave the starting volume.", "run_times": ["search of arrangements with the learned potential PET-MAD (32 atoms): 207 s on 16 vCPUs (AMD EPYC).", "r²SCAN relaxation of the cell, 3 runs (32 atoms): 2,371 to 5,158 s each on 16 vCPUs (AMD EPYC, Intel Xeon).", "r²SCAN bands in the DFT code (32 atoms): 239 s on 16 vCPUs (Intel Xeon)."]}